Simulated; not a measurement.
{"series": "Selective deposition: Ru(cymene)(chd) [(1,3-cyclohexadiene)(p-cymene)ruthenium], with no inhibitor, on two surfaces. The first is each member in turn, and the second is amorphous SiO₂ with 4.1 OH per nm²", "what_changes": "the first surface", "about": "These values are gathered from the members' own records, and the series may have further members that aren't given here. A pair of members is compared in the methods that have both. The methods disagree on it if two put it in opposite orders, each by more than any stated margin, and it's otherwise too close to tell if one is within that margin. Signs are counted likewise. A percentage is null where the mean size is within the margin. Agreement between methods doesn't show that they're right.", "quantities": [{"quantity": "the precursor's binding energy on the first clean surface less that on the second, in eV, which is negative where the first binds it more strongly", "methods_and_checks": ["Plane-wave PAW DFT, on periodic slabs. Learned potentials quenched any glass and proposed the poses and paths, and r²SCAN+rVV10 refined the lowest, so it gives the structures, bond lengths and charges. The other functionals' energies are single points on those structures, with hybrids only where the slab has a gap. A lower pose or path may exist, and only a few sorts of first reaction were searched. This method's transition states missed our check against measurements: r²SCAN+rVV10 put 18 of 19, mostly of small molecules on silicon and metals, lower against the gas than experiments do, and was off by 0.38 eV on average (76% of their mean size, or 3.7 decades in a rate at 250 °C), and rev-vdW-DF2 by 0.30 eV (59%). A second check judged r²SCAN+rVV10's mean errors by pass marks that we fixed beforehand. Its measurements are mostly of small molecules, and its desorptions mostly of weakly bound ones, near 200 K. The 55 free-energy barriers to desorption from metals were 22% off, mostly too high, which passes, but is no better than guessing one value for all (rev-vdW-DF2 was 30% off, mostly too low, and misses). Without Au and Ag r²SCAN+rVV10's error is 32%, which would miss. The 31 on bare oxides and graphite were 18% off, which passes (rev-vdW-DF2 was 29% off, and misses). The 20 prefactors of desorption were 1.5 decades off, mostly too high, which only just passes, but is no better than guessing one value for all. The 16 free-energy barriers to a first reaction on metals were 26% off, mostly too low, which misses (rev-vdW-DF2 was 26% off, mostly too low, and misses). The 14 free-energy barriers to a layer's decomposition on metals were 51% off, mostly too high, which misses, and is no better than guessing one value for all (rev-vdW-DF2 was 50% off, and misses). The worst was four times too high, in a perfect layer that left its fragments no free site, and 3 more layers gave no value. The 10 chances that a precursor reacts at a collision were 4.2 decades off, too high in 8, which misses, and is no better than guessing one value for all (rev-vdW-DF2 was 4.0 decades off, too high in 8, and misses). About half of those references are our estimates from the dose that saturates a face, whereas the calculation is for its best site. The 12 chances that H₂ or CH₄ reacts at a collision with a metal were 1.6 decades off, too high in 12, which passes (rev-vdW-DF2 was 1.0 decades off, too high in 10, and passes). The 43 full layers' densities were 27% off, which misses. On metals the outcome was right for 42 of 43 molecules that react on heating, and 18 of 27 that leave whole, which misses. Another 5 of its slowest cases hadn't ended. No rate was checked for a precursor of Mo, Ru or Hf, on a native oxide, or for any precursor on a layer. These are calculated steps on ideal slabs, and no forecast of whether or where a film grows, even where the methods agree. A rule that we built on such steps called 22 of 50 published cases of selective deposition rightly (44%), where always saying “no selectivity” gets 25."], "members": [{"member": "Cu₂O(100) with 5.6 bridging OH per nm² (a model of copper's native oxide)", "note": "Its binding on oxidised Cu has these doubts. The bound molecule comes within 2.9 Å of its periodic image, so its energy includes that contact. Its binding on SiO₂ has these doubts. ", "r²SCAN+rVV10": -0.02, "rev-vdW-DF2": 0.11, "optB88-vdW": 0.22, "HSE06-D3(BJ)": -0.07}, {"member": "Si(100)-(2×1), with one H on each dimer atom", "note": "Its binding on H-terminated Si has these doubts. The bound molecule comes within 2.9 Å of its periodic image, so its energy includes that contact. Its binding on SiO₂ has these doubts. Our H-terminated Si(100) is taken to keep all its H, but a dimer's loss of H₂ costs only 2.2 eV on average in r²SCAN+rVV10. So a hot face has some bare dimers, whose reactions are left out, and can outweigh those that are given.", "r²SCAN+rVV10": 0.53, "rev-vdW-DF2": 0.39, "optB88-vdW": 0.54, "HSE06-D3(BJ)": 0.45}, {"member": "TiN(111), with a full layer of O in the places of the next N, and H on one O in three", "note": "Its binding on oxidised TiN has these doubts. The bound molecule comes within 2.5 Å of its periodic image, so its energy includes that contact. Its binding on SiO₂ has these doubts. Our oxidised TiN ends in a closed, ordered layer, in which each O is bonded to three Ti, with no terminal OH or open Ti. In r²SCAN+rVV10 at 250 °C, eight inhibitors reacted 3 to 26 decades more slowly on it than on our amorphous TiO₂, so a real, disordered oxide on TiN may be far more reactive.", "r²SCAN+rVV10": -0.08, "rev-vdW-DF2": -0.06, "optB88-vdW": 0.03}, {"member": "a disordered RuO₂ layer on Ru(0001), with 3.8 OH per nm² (a model of ruthenium's native oxide)", "note": "Its binding on oxidised Ru has these doubts. The bound molecule is an ion, with a Bader charge of +0.8 e and no bond to the face. Its periodic images repel it, so a lone one would bind more strongly. The lowest pose, at -2.14 eV in r²SCAN+rVV10, has one of the molecule's own bonds open. It isn't taken as the bound molecule, as a reaction's path opens such a bond on its way. That can be easy, and a molecule that settles in that pose is held more firmly, and may face higher barriers, than is given. Its binding on SiO₂ has these doubts. ", "r²SCAN+rVV10": -0.4, "rev-vdW-DF2": -0.14, "optB88-vdW": -0.16}, {"member": "amorphous MoO₃ with 4.1 OH per nm² (a model of molybdenum's native oxide)", "note": "Its binding on oxidised Mo has these doubts. In r²SCAN+rVV10 both the bound molecule and the face have gained spin, so an electron has probably moved between them, and the binding includes that. The bound molecule is an ion, with a Bader charge of +1.0 e and no bond to the face. D3's coefficients for Mo switch near these structures, by a step of about 0.18 eV for each such atom, so HSE06-D3(BJ)'s values are less sure. Its binding on SiO₂ has these doubts. ", "r²SCAN+rVV10": -0.93, "rev-vdW-DF2": -0.61, "optB88-vdW": -0.7, "HSE06-D3(BJ)": -1.09}, {"member": "amorphous Si₃N₄ with 4.3 NH₂ and 4.3 NH per nm²", "note": "Its binding on Si₃N₄ has these doubts. Its binding on SiO₂ has these doubts. ", "r²SCAN+rVV10": 0.24, "rev-vdW-DF2": 0.23, "optB88-vdW": 0.36, "HSE06-D3(BJ)": 0.2, "ωB97M-V": 0.23}, {"member": "amorphous WO₃ with 4.1 OH per nm² (a model of tungsten's native oxide)", "note": "Its binding on oxidised W has these doubts. In r²SCAN+rVV10 both the bound molecule and the face have gained spin, so an electron has probably moved between them, and the binding includes that. The bound molecule is an ion, with a Bader charge of +0.4 e and no bond to the face. D3's coefficients for W switch near these structures, by a step of about 0.13 eV for each such atom, so HSE06-D3(BJ)'s values are less sure. Its binding on SiO₂ has these doubts. ", "r²SCAN+rVV10": 0.01, "rev-vdW-DF2": 0.1, "optB88-vdW": 0.09, "HSE06-D3(BJ)": 0.13}, {"member": "bare C54-TiSi₂(001)", "note": "Its binding on TiSi₂(001) has these doubts. The bound molecule has a bond far longer than in the gas (Ru–C, by 79%), so it's only loosely called whole. Its binding, and the barriers that count from it, are those of a molecule that has already opened or partly come apart. Its binding on SiO₂ has these doubts. ", "r²SCAN+rVV10": -1.76, "rev-vdW-DF2": -1.74, "optB88-vdW": -1.35}, {"member": "bare Co(0001)", "note": "Its binding on Co(0001) has these doubts. The lowest pose, at -2.58 eV in r²SCAN+rVV10, has one of the molecule's own bonds open. It isn't taken as the bound molecule, as a reaction's path opens such a bond on its way. That can be easy, and a molecule that settles in that pose is held more firmly, and may face higher barriers, than is given. No result was reached for scission of one of its C–H bonds, which might be fast. No result was reached for scission of its Ru–cymene bond, which might be fast. Its binding on SiO₂ has these doubts. ", "r²SCAN+rVV10": -0.22, "rev-vdW-DF2": -0.02, "optB88-vdW": 0.36}, {"member": "bare Mo(110)", "note": "Its binding on Mo(110) has these doubts. The bound molecule comes within 2.1 Å of its periodic image, so its energy includes that contact. The bound molecule has a bond far longer than in the gas (Ru–C, by 66%), so it's only loosely called whole. Its binding, and the barriers that count from it, are those of a molecule that has already opened or partly come apart. Its binding on SiO₂ has these doubts. ", "r²SCAN+rVV10": -4.12, "rev-vdW-DF2": -3.75, "optB88-vdW": -3.22}, {"member": "bare Pt(111)", "note": "Its binding on Pt(111) has these doubts. The bound molecule comes within 2.1 Å of its periodic image, so its energy includes that contact. The bound molecule has a bond far longer than in the gas (Ru–C, by 89%), so it's only loosely called whole. Its binding, and the barriers that count from it, are those of a molecule that has already opened or partly come apart. The program warned of the electronic state or energy of the bound molecule (unconfirmed nonmagnetic state). Its binding on SiO₂ has these doubts. ", "r²SCAN+rVV10": -2.17, "rev-vdW-DF2": -1.57, "optB88-vdW": -1.26}, {"member": "bare TiN(100)", "note": "Its binding on TiN(100) has these doubts. The bound molecule comes within 2.3 Å of its periodic image, so its energy includes that contact. The bound molecule has a bond far longer than in the gas (Ru–C, by 77%), so it's only loosely called whole. Its binding, and the barriers that count from it, are those of a molecule that has already opened or partly come apart. Its binding on SiO₂ has these doubts. ", "r²SCAN+rVV10": -0.22, "rev-vdW-DF2": -0.03, "optB88-vdW": 0.07}, {"member": "bare cubic TaN(100), distorted", "note": "Its binding on TaN(100) has these doubts. The bound molecule has a bond far longer than in the gas (Ru–C, by 23%), so it's only loosely called whole. The lowest pose, at -1.86 eV in r²SCAN+rVV10, has one of the molecule's own bonds open. It isn't taken as the bound molecule, as a reaction's path opens such a bond on its way. That can be easy, and a molecule that settles in that pose is held more firmly, and may face higher barriers, than is given. No result was reached for scission of one of its C–H bonds on the face's metal atoms, which might be fast. No result was reached for scission of one of its C–H bonds at the face's N, which might be fast. The single point of the bound molecule has a force of 0.19 eV/Å, where the run that made its structure had 0.02. That run had no spin, and the single point has moments. Its binding on SiO₂ has these doubts. Our TaN(100) has only three planes, which may be too few. ", "r²SCAN+rVV10": -0.18, "rev-vdW-DF2": 0.11, "optB88-vdW": 0.32}, {"member": "wurtzite CoO(0001) with 5.7 bridging OH per nm² (a model of cobalt's native oxide)", "note": "Its binding on oxidised Co has these doubts. Its binding on SiO₂ has these doubts. On the cobalt oxide, rev-vdW-DF2 and optB88-vdW nearly close the slab's gap (to 0.1 and 0.2 eV, against 0.9 in r²SCAN+rVV10 and 2.6 in HSE06-D3(BJ)), so their values there deserve less trust. For two layers' loss by heat they put the products 0.4 to 1.1 eV (18 to 36%) below r²SCAN+rVV10's, where HSE06-D3(BJ) put them 0.3 eV above.", "r²SCAN+rVV10": 0.02, "rev-vdW-DF2": 0.17, "optB88-vdW": 0.25, "HSE06-D3(BJ)": 0.15}]}]}